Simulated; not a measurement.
{"formula": "PbMgI4", "space_group": "C2/m", "property": "Bader charges", "method": {"name": "r²SCAN+rVV10, with Bader's analysis of the density", "program": "our DFT code", "known_error": "In our tests on over 100 crystals, our DFT code's and VASP's mean charges of an element differed by 0.01 e in the median, and by about 0.3 e at most, in perchlorates, where our DFT code's match a calculation with all the electrons."}, "notes": ["Sites are numbered by element in the order of the structure's list, and are given only where an element's atoms differ by 0.05 e or more.", "A Bader charge is not an oxidation state: in a salt it's usually smaller, and in an alloy it also counts how the atoms share the space.", "Our own script averages the atoms' charges, and gives any maximum of the density on a bond between two like atoms of a non-metal or metalloid to those atoms.", "The values leave out spin–orbit coupling.", "The remaining notes are on the crystal's structure and ground state.", "Without spin–orbit coupling, the gap in r²SCAN+rVV10 of a halide of Tl or Pb is typically about 10% too narrow.", "With spin–orbit coupling a gap in r²SCAN+rVV10 is usually too narrow, so it needn't be nearer the real one than the gap without."], "structure": {"cell": {"a": 15.716, "b": 4.324, "c": 7.744, "beta": 118.03}, "sites": [["Pb", "2a", 0, 0, 0], ["Mg", "2d", 0, 0.5, 0.5], ["I", "4i", 0.1228, 0, 0.7651], ["I", "4i", 0.3715, 0, 0.6777]], "relaxed_in": "r²SCAN+rVV10", "starting_structure": "a calculated one from the Alexandria database"}, "values": {"mean_charges_e": {"Pb": 0.98, "Mg": 1.68, "I": -0.67}, "charges_of_unlike_sites_e": {"I1": -0.73, "I2": -0.61}, "mean_basin_volumes_Å3": {"Pb": 26.4, "Mg": 6.8, "I": 49.4}}, "ground_state": {"method": "r²SCAN+rVV10", "program": "our DFT code", "energy_above_hull_meV_per_atom": 20, "magnetic_order": "none"}, "run_times": {"this_property": ["Our DFT code, r²SCAN+rVV10 single point with Bader charges (6 atoms, 200 k-points): 50 s on 4 vCPUs (Intel Xeon)."]}}